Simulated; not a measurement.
{"material": "amorphous SiO₂/largely crystalline HfO₂ with an oxide layer of 50% Li and 50% Lu", "family": "dipole layers between amorphous silica and largely crystalline hafnia", "design": {"dopant": "Li", "codopant": "Lu", "share": 50}, "added_cations_1e14_per_cm2": {"Li": 3.63, "Lu": 3.63}, "method": "Learned potentials made this structure. NEP89 quenched the two films, and PET-MAD relaxed them, and then, with every mass set to 25 u, melted the middle of the stack at 5000 K, held it at 3200 K for 4.5 ps, cooled it to 1400 K in 9 ps and then to 100 K, and relaxed it. r²SCAN at 500 eV (PAW, Γ point, dipole correction) then relaxed it for up to 12 steps, towards 0.12 eV/Å. Atoms tagged 0 stayed where the potentials put them, and those tagged 2 moved as one body. The undoped stacks' and crystalline oxides' values were calculated beforehand in the DFT code, with the same PAW files. A threshold shift is the vacuum step of a blank, which is the same stack with a layer of HfO₂, less this stack's.", "check_against_measurements": "This method missed its check: for six elements, differences between mean shifts were 0.32 V off, where 0.25 was allowed and predicting no change gives 0.44. That supports a large change's direction, and not its size. The other quantities are unchecked. No measured shift was compared for Li. No measured shift was compared for Lu.", "limits": "There is no silicon channel, gate metal or fixed charge, and the layer was put at the interface by hand. The potentials have no explicit long-range electrostatics. PET-MAD's energies favour large dipoles more than r²SCAN's do, so it probably exaggerates differences between layers. The slab's free faces can set its gap. The melt's height is fixed by an assumed volume for each oxide, which the added thickness mostly repeats.", "note": "This is one small glass. Its step scatters from glass to glass by 0.6 to 1.2 V, depending on the layer, so only the mean of many is a prediction. A state's shares are as the DFT code divides it among the atoms, and another division would give other shares.", "zero_of_the_shifts": "The blank only adds HfO₂ to HfO₂, which should shift nothing, yet its vacuum step lies 0.26 ± 0.05 V from that of the stack with no layer, for an unknown cause. So the zero of these shifts is unsure by about that much, and those from the blank were mostly more negative than the measured ones.", "threshold_shift_of_all_cells_V": {"mean": -0.632, "standard_error": 0.084, "cells": 128, "mean_from_the_stack_with_no_layer": -0.367}, "r2SCAN": {"vacuum_step_hafnia_less_silica_eV": -0.038, "slab_gap_eV": 4.214, "highest_filled_state_shares": {"O": 0.92, "Si": 0.0, "Hf": 0.04, "Lu": 0.04, "Li": 0.0}, "lowest_empty_state_shares": {"O": 0.65, "Si": 0.26, "Hf": 0.01, "Lu": 0.03, "Li": 0.04}, "threshold_shift_V": -1.482, "largest_force_left_eV_per_angstrom": 0.12, "dopants": {"Li": {"effective_coordination_number": 2.48, "oxygen_bond_angstrom": 1.888, "share_of_its_oxygens_on_Si": 0.8, "share_of_its_oxygens_on_Hf": 0.2}, "Lu": {"effective_coordination_number": 5.31, "oxygen_bond_angstrom": 2.229, "share_of_its_oxygens_on_Si": 0.44, "share_of_its_oxygens_on_Hf": 0.69}}, "Si_O_Si_bridges": 43, "oxygens_on_one_Si": 10, "O_O_bonds": 0}, "structure_from_the_learned_potentials": {"cell_angstrom": [10.5, 10.5, 28.0], "elements": "O Si O Si O O O Si O O Si Si O O Si Si O Si O Si O O O O O O Si O O Si Si O Si O O O O O O O O O Si O Si Si Si Si O O O O O O O O Si Si O O O O Si Si O O Si O O O O Si O O Hf O Hf O O O O O O O Hf Hf O Hf O O O O O O O O O O O Hf O Hf O O O Hf Hf O Hf O Hf O O O O Hf O O O O O Hf Hf Hf O Hf O Hf O O O O O Hf Hf O Hf Hf Hf O Hf O Hf O O Lu O Li O Li O O Lu O Lu Li Lu O O Li", "tags": "1001101011100111000101100011100111001000000110010111100010001011001111101211211111111112221221112222222121112221222121212221111122212112222111221111111111111111", "positions_angstrom": [[5.071, 0.923, 11.314], [8.084, 5.656, 6.454], [2.458, 1.23, 7.65], [1.683, 0.887, 12.091], [6.286, 6.694, 12.538], [4.621, 7.228, 5.359], [2.299, 3.203, 9.696], [8.967, 0.831, 7.038], [1.994, 3.082, 15.467], [6.162, 8.066, 10.34], [2.943, 3.494, 11.183], [7.81, 8.662, 6.655], [7.625, 8.585, 8.288], [8.171, 6.353, 10.535], [3.057, 6.447, 11.099], [6.681, 9.283, 9.408], [8.011, 5.58, 8.082], [2.859, 3.557, 5.621], [8.404, 7.239, 6.127], [7.216, 7.325, 11.351], [5.014, 1.647, 7.096], [3.101, 4.819, 16.996], [4.073, 6.248, 9.829], [6.356, 9.006, 6.023], [0.539, 3.223, 7.818], [4.599, 8.04, 7.822], [5.721, 2.392, 11.033], [9.497, 4.285, 9.949], [1.372, 0.625, 10.447], [5.016, 5.669, 5.773], [3.93, 6.607, 8.248], [7.43, 10.302, 10.422], [1.221, 7.416, 9.055], [2.434, 4.992, 11.481], [9.648, 1.973, 6.089], [4.716, 5.544, 7.351], [0.52, 0.75, 13.106], [10.43, 6.488, 8.806], [6.643, 5.344, 5.689], [5.637, 10.237, 8.612], [2.336, 6.854, 8.006], [2.965, 3.714, 7.232], [6.07, 1.26, 8.243], [6.888, 2.912, 12.011], [5.052, 7.63, 13.143], [10.417, 3.417, 6.3], [4.815, 8.59, 6.293], [8.438, 9.913, 11.678], [9.85, 0.458, 8.332], [9.81, 9.808, 10.808], [5.171, 1.219, 13.87], [10.228, 4.786, 17.047], [1.76, 7.247, 10.576], [3.967, 4.629, 5.026], [7.546, 1.38, 7.596], [0.984, 8.976, 8.898], [4.64, 0.213, 12.692], [3.644, 0.997, 6.508], [3.87, 9.921, 6.078], [9.304, 4.615, 6.069], [4.535, 3.497, 11.184], [1.226, 3.705, 5.317], [9.035, 5.671, 9.34], [3.163, 4.23, 15.359], [8.76, 9.914, 6.25], [3.258, 1.998, 5.261], [0.24, 10.269, 9.579], [5.342, 9.246, 12.927], [6.109, 2.326, 9.461], [8.144, 8.376, 12.123], [2.311, 2.421, 12.155], [2.073, 2.758, 8.184], [8.443, 2.372, 19.253], [3.143, 9.028, 21.152], [8.488, 3.556, 16.88], [1.482, 7.645, 19.328], [1.391, 7.914, 21.438], [1.364, 10.336, 19.224], [10.167, 10.09, 17.306], [7.12, 0.005, 17.137], [7.938, 1.933, 15.166], [8.174, 5.106, 18.398], [4.941, 2.371, 19.346], [1.39, 2.387, 19.211], [3.115, 0.959, 18.914], [3.088, 6.285, 18.838], [4.742, 5.074, 19.201], [10.142, 0.001, 22.541], [8.39, 4.098, 22.967], [4.889, 4.098, 22.974], [3.02, 0.042, 12.714], [8.393, 1.293, 22.916], [1.394, 9.352, 22.964], [3.349, 2.259, 17.416], [10.19, 7.58, 17.389], [3.068, 7.678, 17.222], [10.141, 9.028, 21.151], [8.39, 9.35, 22.967], [4.891, 6.541, 22.917], [3.143, 5.248, 22.543], [10.138, 1.251, 20.956], [3.143, 10.498, 22.543], [1.388, 6.542, 22.91], [6.501, 7.851, 17.406], [1.387, 1.294, 22.913], [10.07, 1.009, 18.849], [9.996, 6.106, 18.702], [10.137, 2.296, 17.212], [6.642, 10.499, 22.543], [3.144, 3.778, 21.152], [8.39, 2.663, 21.441], [4.603, 3.345, 15.413], [6.637, 3.779, 21.153], [3.143, 1.252, 20.961], [4.892, 9.349, 22.97], [1.282, 3.558, 17.482], [6.636, 6.502, 20.961], [8.038, 8.55, 15.54], [6.639, 9.03, 21.151], [1.377, 5.11, 18.912], [10.141, 6.501, 20.956], [8.39, 7.914, 21.44], [6.64, 5.247, 22.545], [4.73, 8.989, 17.408], [4.945, 10.048, 15.753], [1.289, 8.931, 17.774], [5.102, 7.339, 14.715], [8.442, 8.946, 17.58], [1.394, 4.1, 22.966], [3.142, 6.502, 20.959], [4.895, 1.292, 22.919], [6.64, 2.719, 17.414], [8.393, 6.54, 22.911], [4.908, 3.711, 17.707], [6.485, 6.333, 18.818], [10.142, 3.776, 21.152], [4.891, 7.911, 21.442], [1.393, 2.663, 21.439], [10.142, 5.248, 22.54], [4.775, 7.643, 19.27], [6.779, 1.14, 18.811], [8.415, 10.317, 19.203], [4.89, 2.661, 21.443], [6.64, 1.253, 20.959], [3.087, 5.408, 14.366], [3.518, 1.194, 15.518], [3.725, 7.252, 12.308], [0.746, 4.424, 9.769], [4.893, 10.395, 18.795], [8.414, 3.29, 10.965], [7.762, 4.615, 15.259], [2.771, 10.253, 17.103], [6.563, 3.105, 14.201], [8.175, 0.295, 12.968], [6.943, 6.644, 15.548], [3.415, 6.815, 15.452], [7.02, 10.388, 14.958], [8.34, 7.542, 19.24], [5.906, 5.425, 17.04], [9.51, 1.217, 13.935]]}, "structure_after_r2SCAN": {"cell_angstrom": [10.5, 10.5, 28.0], "elements": "O Si O Si O O O Si O O Si Si O O Si Si O Si O Si O O O O O O Si O O Si Si O Si O O O O O O O O O Si O Si Si Si Si O O O O O O O O Si Si O O O O Si Si O O Si O O O O Si O O Hf O Hf O O O O O O O Hf Hf O Hf O O O O O O O O O O O Hf O Hf O O O Hf Hf O Hf O Hf O O O O Hf O O O O O Hf Hf Hf O Hf O Hf O O O O O Hf Hf O Hf Hf Hf O Hf O Hf O O Lu O Li O Li O O Lu O Lu Li Lu O O Li", "tags": "1001101011100111000101100011100111001000000110010111100010001011001111101211211111111112221221112222222121112221222121212221111122212112222111221111111111111111", "positions_angstrom": [[4.978, 0.84, 11.153], [8.084, 5.656, 6.454], [2.458, 1.23, 7.65], [1.622, 0.811, 12.083], [6.205, 6.615, 12.493], [4.621, 7.228, 5.359], [2.291, 3.112, 9.705], [8.967, 0.831, 7.038], [1.643, 2.856, 15.154], [6.129, 8.006, 10.285], [2.89, 3.423, 11.203], [7.81, 8.662, 6.655], [7.625, 8.585, 8.288], [8.108, 6.246, 10.521], [2.976, 6.373, 11.049], [6.659, 9.257, 9.402], [8.011, 5.58, 8.082], [2.859, 3.557, 5.621], [8.404, 7.239, 6.127], [7.154, 7.241, 11.31], [5.014, 1.647, 7.096], [2.768, 4.534, 16.692], [4.04, 6.202, 9.816], [6.356, 9.006, 6.023], [0.539, 3.223, 7.818], [4.599, 8.04, 7.822], [5.658, 2.321, 10.99], [9.526, 4.259, 9.938], [1.28, 0.631, 10.451], [5.016, 5.669, 5.773], [3.93, 6.607, 8.248], [7.409, 10.253, 10.427], [1.211, 7.416, 9.038], [2.318, 4.922, 11.364], [9.648, 1.973, 6.089], [4.716, 5.544, 7.351], [0.566, 0.621, 13.208], [10.43, 6.488, 8.806], [6.643, 5.344, 5.689], [5.637, 10.237, 8.612], [2.336, 6.854, 8.006], [2.965, 3.714, 7.232], [6.07, 1.26, 8.243], [6.835, 2.778, 11.969], [4.948, 7.541, 13.063], [10.417, 3.417, 6.3], [4.815, 8.59, 6.293], [8.429, 9.812, 11.654], [9.85, 0.458, 8.332], [9.792, 9.709, 10.778], [5.086, 1.049, 13.696], [9.899, 4.42, 16.798], [1.711, 7.225, 10.558], [3.967, 4.629, 5.026], [7.546, 1.38, 7.596], [0.984, 8.976, 8.898], [4.574, 0.083, 12.518], [3.644, 0.997, 6.508], [3.87, 9.921, 6.078], [9.304, 4.615, 6.069], [4.482, 3.432, 11.223], [1.226, 3.705, 5.317], [9.043, 5.64, 9.336], [2.846, 3.96, 15.071], [8.76, 9.914, 6.25], [3.258, 1.998, 5.261], [0.204, 10.242, 9.569], [5.298, 9.128, 12.764], [6.071, 2.351, 9.428], [8.115, 8.27, 12.052], [2.255, 2.342, 12.17], [2.073, 2.758, 8.184], [8.117, 2.021, 18.84], [2.787, 8.624, 20.813], [8.214, 3.164, 16.706], [1.124, 7.26, 18.972], [1.034, 7.51, 21.099], [1.038, 9.939, 18.888], [9.837, 9.736, 16.965], [6.76, -0.362, 16.864], [7.75, 1.693, 15.065], [7.837, 4.767, 18.149], [4.573, 1.979, 19.007], [1.056, 1.997, 18.902], [2.775, 0.589, 18.571], [2.767, 5.941, 18.497], [4.401, 4.701, 18.903], [9.785, -0.403, 22.201], [8.034, 3.695, 22.628], [4.533, 3.694, 22.635], [2.959, -0.098, 12.571], [8.036, 0.889, 22.576], [1.037, 8.949, 22.625], [2.963, 1.943, 17.098], [9.837, 7.221, 17.077], [2.744, 7.357, 16.871], [9.784, 8.624, 20.812], [8.033, 8.946, 22.627], [4.534, 6.137, 22.578], [2.786, 4.844, 22.204], [9.782, 0.847, 20.617], [2.787, 10.094, 22.204], [1.032, 6.138, 22.57], [6.215, 7.513, 17.132], [1.031, 0.89, 22.574], [9.765, 0.63, 18.515], [9.683, 5.756, 18.412], [9.891, 1.919, 16.89], [6.285, 10.095, 22.204], [2.787, 3.375, 20.813], [8.033, 2.259, 21.102], [4.258, 3.057, 15.142], [6.281, 3.376, 20.814], [2.786, 0.848, 20.622], [4.535, 8.945, 22.631], [0.98, 3.217, 17.2], [6.279, 6.098, 20.622], [7.738, 8.258, 15.252], [6.282, 8.626, 20.812], [1.068, 4.737, 18.622], [9.784, 6.097, 20.617], [8.033, 7.51, 21.101], [6.283, 4.844, 22.206], [4.432, 8.641, 17.012], [4.62, 9.814, 15.426], [0.963, 8.568, 17.424], [4.848, 7.192, 14.608], [8.128, 8.588, 17.323], [1.037, 3.696, 22.627], [2.786, 6.098, 20.62], [4.538, 0.888, 22.58], [6.264, 2.375, 17.096], [8.036, 6.136, 22.571], [4.555, 3.366, 17.398], [6.142, 5.965, 18.507], [9.786, 3.373, 20.812], [4.535, 7.508, 21.102], [1.036, 2.259, 21.1], [9.786, 4.844, 22.2], [4.419, 7.279, 18.92], [6.406, 0.785, 18.484], [8.091, 9.967, 18.89], [4.534, 2.257, 21.104], [6.283, 0.85, 20.62], [2.859, 5.123, 14.048], [3.121, 0.888, 15.185], [3.616, 7.182, 12.255], [0.782, 4.428, 9.854], [4.546, 10.015, 18.432], [8.381, 3.353, 11.036], [7.529, 4.353, 15.086], [2.42, 9.931, 16.745], [6.343, 2.881, 14.128], [8.192, 0.166, 12.953], [6.708, 6.337, 15.313], [3.083, 6.56, 15.112], [6.804, 10.152, 14.747], [8.014, 7.185, 18.942], [5.551, 5.098, 16.73], [9.472, 1.055, 14.04]]}, "run_times": ["melt and quench of 2 cells with the learned potential PET-MAD, 64 runs (160 atoms): 1,886 to 5,383 s each on 4 vCPUs (AMD EPYC, Intel Xeon).", "r²SCAN relaxation, 128 runs (160 atoms): 102 to 1,441 s each on 16 vCPUs (AMD EPYC, Intel Xeon).", "HSE06 single point, 4 runs (160 atoms): 375 to 519 s each on 16 vCPUs (AMD EPYC)."]}